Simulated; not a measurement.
{"formula": "CdMnCl6", "space_group": "R-3m", "property": "relaxed structure and formation energy", "method": {"name": "r²SCAN+U+rVV10 (U = 1.7 eV on Mn)", "program": "dft", "known_error": "On oxides and halides with a U in our tests, it missed measured formation enthalpies by 0.03 eV per atom and volumes by 2% on average. Its competing phases and elements may have used any of our builds. Put on one zero, their energies agreed within 0.13 meV per atom in nine of ten, but about one magnetic run in fifty ended in another state."}, "notes": ["A learned potential took the relaxation's first steps, and DFT finished it. No distortion of lower symmetry was looked for, except any that an order of spins or orbitals brings, so the crystal may be unstable against one.", "The hull is built from a list of measured and predicted phases of these elements, in the same method. Most of those were relaxed by a learned potential and then loosely by DFT, which in a few left the potential's cell as it was.", "The energies of the metals with a U, and of O₂, F₂ and Cl₂, each have a shift that is fitted to measured formation enthalpies.", "The formation energy is relative to hcp Cd, Mn's fitted energy and Cl₂'s fitted energy.", "Its gap is called direct or indirect in the zone of the magnetic cell, which is twice as large as the crystal's primitive cell and folds its bands.", "In our tests on five chlorides and bromides, the gap in r²SCAN with a U was up to 1.5 eV too narrow.", "r²SCAN+U+rVV10 can choose the wrong magnetic order, or give one to a crystal that really has none."], "values": {"formation_energy_eV_per_atom": -1.005, "energy_above_hull_meV_per_atom": 130, "band_gap_eV": 1.28, "gap_is_direct": false, "least_direct_gap_eV": 1.31, "density_g_per_cm3": 2.28, "volume_Å3_per_atom": 34.67, "magnetic_order": "antiferromagnetic", "kind_of_order_is_decided_in_this_method": true, "net_moment_μB_per_formula_unit": 0.0, "dimensions_of_bonding": 1, "is_polar": false, "nearest_neighbours_Å": {"Mn–Cl": 2.3, "Cd–Cl": 2.62}, "neighbours": {"Cd": "6 Cl at 2.62 Å [CdCl₆ octahedron, angles 76 to 104°]", "Mn": "6 Cl at 2.30 Å [MnCl₆ octahedron]", "Cl": "1 Mn at 2.30 Å and 1 Cd at 2.62 Å (Mn–Cl–Cd 81°)"}, "shortest_distances_of_other_pairs_Å": {"Cd–Mn": 3.19}, "lowest_mixture_of_other_formulas": [{"formula": "MnCl3", "space_group": "P-1", "share_of_atoms": 0.5, "formation_energy_eV_per_atom": -1.253, "structure_is_by_analogy": true}, {"formula": "CdCl2", "space_group": "R-3m", "share_of_atoms": 0.375, "formation_energy_eV_per_atom": -1.354, "structure_is_from": "the Materials Project"}, {"formula": "Cl2", "share_of_atoms": 0.125}], "energy_above_that_mixture_meV_per_atom": 130}, "structure": {"cell": {"a": 12.267, "c": 6.386}, "sites": [["Cd", "3a", 0, 0, 0], ["Mn", "3b", 0, 0, 0.5], ["Cl", "18h", 0.0878, 0.9122, 0.2889]], "relaxed_in": "r²SCAN+U+rVV10 (U = 1.7 eV on Mn)", "before_relaxation": {"source": "a calculated one from the Alexandria database", "space_group": "R-3m", "cell": {"a": 12.787, "c": 6.472}, "sites": [["Cd", "3a", 0, 0, 0], ["Mn", "3b", 0, 0, 0.5], ["Cl", "18h", 0.0843, 0.9157, 0.2927]]}}, "notes_on_the_results": {"notes": ["Through its 6 Cl, Cd shares faces with 2 Mn. Through its 6 Cl, Mn shares faces with 2 Cd.", "The strongest bonds, judged by their lengths, form chains, and the shortest contact between those is Cl–Cl at 3.40 Å.", "Another structure of this formula, one built by analogy with a form of FeHfCl₆, in space group P-31c, lies 94 meV per atom below the crystal. That structure has a formation energy of −1.099 eV per atom and 25.1 Å³ per atom, and is listed with 16 atoms in its primitive cell. On its own mesh of k-points, that structure's gap is 1.1 eV in r²SCAN+U+rVV10 (a full calculation may find another magnetic order, and a gap that differs by about 1 eV).", "Occupations of the d shells' natural orbitals, out of 1 for each spin, with U = 1.7 eV on Mn: Mn, majority 1.00 × 3, 0.65 × 2 and minority 0.32 × 2, 0.09 × 2, 0.08."]}, "run_times": {"relaxation_and_ground_state": ["The learned potential PET-OMat, first guess at the structure, which DFT may not use (8 atoms): 10 s on 4 vCPUs (AMD EPYC).", "r²SCAN+U+rVV10 single point, 5 runs (spin-polarised): from 13 s (8 atoms, 32 k-points, light settings) to 27 s (16 atoms, 16 k-points, light settings) on 4 vCPUs (Intel Xeon), summing to 1.8 min.", "r²SCAN+U+rVV10 relaxation (8 atoms, 32 k-points, spin-polarised, 7 steps): 29 s on 4 vCPUs (Intel Xeon).", "r²SCAN+U+rVV10 relaxation, 3 runs (spin-polarised, 2 steps): from 9 s (8 atoms, 135 k-points) to 26 s (16 atoms, 108 k-points) on 16 vCPUs (Intel Xeon), summing to 48 s.", "r²SCAN+U+rVV10 single point with band energies, 3 runs (16 atoms, 108 k-points, spin-polarised): from 23 s (bands at 33 k-points) to 40 s (bands at 52 k-points) on 16 vCPUs (Intel Xeon), summing to 87 s.", "Together these used 46 vCPU-minutes."]}}